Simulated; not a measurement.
{"formula": "Be", "space_group": "P6_3/mmc", "property": "the optical frequencies, with the atoms that move in each", "method": {"name": "lattice dynamics at Γ, starting from the crystal as relaxed in LAK", "program": "VASP 6.6.1", "run_in": "LAK", "as_run": ["VASP calculated the vibrations at Γ from displacements in LAK, for the relaxed crystal."], "in_general": "The harmonic frequencies at the zone centre of the primitive cell are calculated in the ground state's own method and magnetic order, for a metal or an insulator. They leave out the longitudinal shift, anharmonicity and the rest of the zone, so they can't show that a crystal is stable. Against 15 or more crystals' measurements, r²SCAN's and HSE06's highest frequency was typically 2 or 3% off, more if soft. Our DFT code gives the force constants, or VASP the forces on displaced atoms, from which our own scripts take them. The scripts impose the crystal's symmetry and the acoustic sum rule, and find the modes."}, "notes": ["VASP calculated the vibrations at Γ from displacements in LAK, for the relaxed crystal."], "structure": {"cell": {"a": 2.266, "c": 3.565}, "sites": [["Be", "2c", "1/3", "2/3", 0.25]], "relaxed_in": "LAK", "starting_structure": "a measured one from the Crystallography Open Database"}, "values": {"lowest_optical_vibration_at_Γ_in_cm⁻¹": 484, "highest_vibration_at_Γ_without_the_longitudinal_shift_in_cm⁻¹": 723}, "notes_on_the_results": {"notes": ["Optical vibrations at Γ in cm⁻¹: 484 (×2), 723.", "The root mean square of all the frequencies at Γ, with the three acoustic ones as zero, is 406 cm⁻¹."]}, "run_times": {"this_calculation": ["VASP, LAK forces in one displaced cell for Γ phonons, 2 runs (2 atoms, 15,138 k-points): 21 to 49 s each on 16 vCPUs."]}}